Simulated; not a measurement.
{"subject": "A step of wet etching: the Si–N bond of Si(NH₂)₂(OH)–NHSiH₃, attacked in water by F⁻, with 1 further water molecule", "context": "The cluster is a free molecule that stands for one site of silicon nitride, with no lattice to hold it. The etchant is met in ammonium fluoride and buffered HF. Clusters and etchants are crossed systematically, so this needn't be a workable etch, and one step's rate isn't a film's etch rate.", "cluster_smiles": "N[Si:1](N)(O)[NH:2][SiH3]", "etchant_smiles": "[F-:3]", "numbered_atoms": "1 is the centre, 2 leaves it, and 3 or an atom like it attacks. Protons on N, O, S and halogens are free to move, so the names are of the starting forms.", "total_charge": -1, "method": {"search": "A learned potential (OrbMol-v2), with a correction for the solvent that we fitted to DFT, searched at random for the complexes, intermediates and saddles, with protons passing directly or by way of the other molecules. It kept only paths on which the named etchant breaks the named bond, though a water may bind the centre too, and which leave the cluster's other bonds whole. So an attack by another of the molecules, on another bond or on a capping group may be faster. Most of that search ran on a quicker network that we taught to copy the potential, which then refined the lowest. All structures are closed shells, so no path by way of radicals, or of the solid's own electrons and holes, was searched.", "structures_and_vibrations": "B3LYP-D4 in PySCF, in a C-PCM continuum of water with SMD's radii (but at least 2 Å for metals), then converged the lowest candidates, followed each saddle downhill to both its ends by relaxations in short steps, and gave the vibrations, by differences of its forces. Its basis is def2-SVP on H to F, and def2-TZVP on heavier atoms without the main groups' f functions, with diffuse functions on N, chalcogens and halogens. Every structure, vibration and energy here is from DFT or beyond. ", "energies": "Final energies are single points by PySCF, in the def2-TZVPD basis with density fitting, in SMD's continuum of water at 25 °C, with SMD18's radii for Br and I and at least 2 Å for each metal. Elements past Kr have def2's scalar-relativistic core potentials, and there is no other relativity, no spin–orbit coupling and no counterpoise correction. The second continuum is C-PCM, with 1.2 times the van der Waals radii (1.32 Å for H, and at least 2.4 Å for metals) and no surface tensions. The values in a vacuum are on the same structures. There most ions with two or more negative charges don't bind their last electrons, which only the basis holds in. CCSD(T) is a composite estimate of its basis limit in a vacuum, with ωB97M-V's solvation energy added: Hartree–Fock in quadruple zeta, MP2's correlation extrapolated from triple and quadruple zeta (both by PySCF), and Psi4's DLPNO-CCSD(T) less its local MP2 in triple zeta, with its normal cut-offs, but for a tight one on pairs and looser ones on triples. The bases are jun-cc-pV(n+d)Z for H, B to F and Al to Cl, cc-pwCVnZ for the d block, and aug-cc-pwCVnZ less its highest diffuse shell for the heavier p block, with core potentials from Cu on. The d block's outer cores and the heavier p block's d shells are correlated, and other cores are frozen. On 14 small reactions of ours, the local approximation was 0.014 eV (0.6% of their mean size) from canonical CCSD(T) on average, and at most 0.04 eV (3%), and bound every complex a little too weakly.", "charges_and_bond_orders": "Charges, Wiberg's bond orders (both in intrinsic atomic orbitals) and frontier levels are ωB97M-V's in SMD. Atoms are numbered by their lines in that point's own structure, and angles are in degrees.", "free_energies": "A free energy adds to each method's energy the zero-point and thermal terms of a rigid rotor and harmonic oscillator, with Grimme's free-rotor entropy for soft modes, at 1 mol/L. Each state is the lowest arrangement that was found for it, with no symmetry number or entropy of conformers, so values are for one bond. Changes of conformer and of hydrogen bonds, the moves of protons away from an intermediate's centre or within the reactants' and products' complexes, and a metal's uptake of water are all taken to be fast.", "barriers_and_rates": "The barrier is the largest rise in free energy along the path, from the separate reactants, their complex, or any intermediate that is reached before that rise's top. B3LYP-D4, with estimated thermal terms, judges which minima off the path are so reached. But where such a minimum seemed deep enough to raise the barrier, and its way in lay within about 30 kJ/mol of that top, ωB97M-V at 25 °C settles it for all methods. Every method's barrier is along the path that is lowest by ωB97M-V, which needn't be its own lowest. Rates are Eyring's, with no tunnelling or recrossing. The continuum is that of pure water at 25 °C at every temperature, which is a rough stand-in for a hot or concentrated bath, and its own entropy is counted in the energy. Bringing molecules together costs a gas's entropy here, so a barrier from the separate reactants probably grows too fast with temperature, by roughly 15 kJ/mol in 100 K, and these rates give no reliable activation energy."}, "known_errors": "These calculations missed their check against measurements, in every method. On 31 measured rates of molecules in water, ωB97M-V's barriers are 13 kJ/mol (17%) off on average, which is over a hundredfold in rate. It orders 49 of 53 clearly different pairs of molecules' rates rightly, but its differences are about as far off as the measured ones are large. Against 19 etch rates of Si, Ge and their compounds, each taken as one site's barrier, it's 27 kJ/mol (30%) off, and orders only 16 of 21 clear pairs rightly, so it doesn't predict selectivities. Its 22 activation energies are 30 kJ/mol (51%) too low on average. No molecule tested an oxidation, fluoride's attack on Si, or any bond of Si or Ge but Si–O, and nothing tested HfO₂, ZrO₂, a low-k film or any III–V compound but AlN. For Si–N bonds, ωB97M-V's barriers are 38 kJ/mol (40%) too low on average against six etch rates of silicon nitride, and they wrongly make it faster than silica in dilute HF. The continuum alone hydrates a small ion too weakly, so with few waters the separate reactants lie too high, by tens of kJ/mol where there are none, and the levels above them are too low. The barrier can still be much higher, with so little water to carry a proton or hydrate the group that leaves. In our own tests, three new searches in place of the one, with an earlier and less thorough way of following them up, moved 102 barriers by 4 kJ/mol (6%) on average, 13 of them by over 10, and by at most 26. Converging and vibrating the structures again in a triple-zeta basis on every atom moved 21 smaller cases' barriers by 1.2 kJ/mol (1.4%) on average, and by at most 4. The forces leave out the grid's response. Adding it, on a finer grid, moved 34 structures' free energies by 0.3 kJ/mol on average (0.4% of a typical barrier), and by at most 3.", "separate_reactants": {"about": "The zero of every level is the cluster alone at 1 mol/L, and the etchant together with its waters at 1 mol/L, each in the continuum.", "cluster": {"centre": "Si2", "centre's_charge": 1.8, "centre's_neighbours": [{"atoms": "Si2–N5", "group": "NH(Si), which leaves", "length_ang": 1.723, "bond_order": 0.75, "charge": -1.21, "hydrogen_bonds_accepted": 0}, {"atoms": "Si2–N1", "group": "NH₂", "length_ang": 1.705, "bond_order": 0.84, "charge": -1.05, "hydrogen_bonds_accepted": 0, "angle_from_the_leaving_atom": 107}, {"atoms": "Si2–N3", "group": "NH₂", "length_ang": 1.713, "bond_order": 0.81, "charge": -1.06, "hydrogen_bonds_accepted": 0, "angle_from_the_leaving_atom": 121}, {"atoms": "Si2–O4", "group": "OH", "length_ang": 1.667, "bond_order": 0.7, "charge": -0.92, "hydrogen_bonds_accepted": 0, "angle_from_the_leaving_atom": 100}], "highest_filled_eV": -9.376, "lowest_empty_eV": 0.776}, "etchant_with_its_waters": {"molecules": "F⁻ + H₂O", "highest_filled_eV": -10.599}}, "mechanism": "associative: the centre takes a new group, and the bond breaks afterwards", "lowest_path_found": [{"point": "the reactants' complex", "molecules": "Si₂H₉N₃O + F⁻ + H₂O", "free_energy_at_25_C_kJ_per_mol": {"ωB97M-V": -1.5, "PBE0-D3(BJ)": -5.6, "r²SCAN-D4": -9.7, "LC-ωPBE-D3(BJ)": 1.4, "CCSD(T)": -2.0, "ωB97M-V in C-PCM": -0.2}, "energy_without_thermal_terms_by_ωB97M-V_kJ_per_mol": -52.1, "centre": "Si2", "centre's_charge": 1.79, "centre's_neighbours": [{"atoms": "Si2–N5", "group": "NH(Si), which leaves", "length_ang": 1.725, "bond_order": 0.75, "charge": -1.2, "hydrogen_bonds_accepted": 0}, {"atoms": "Si2–N1", "group": "NH₂", "length_ang": 1.712, "bond_order": 0.82, "charge": -1.06, "hydrogen_bonds_accepted": 0, "angle_from_the_leaving_atom": 108}, {"atoms": "Si2–N3", "group": "NH₂", "length_ang": 1.735, "bond_order": 0.75, "charge": -1.03, "hydrogen_bonds_accepted": 1, "angle_from_the_leaving_atom": 118}, {"atoms": "Si2–O4", "group": "OH", "length_ang": 1.64, "bond_order": 0.77, "charge": -0.97, "hydrogen_bonds_accepted": 0, "angle_from_the_leaving_atom": 102}]}, {"point": "saddle 1", "what": "Between the two ends of its descents, Si2–F7 forms.", "unstable_mode_per_cm": "111i", "that_mode_mostly_changes": ["Si2–F7"], "free_energy_at_25_C_kJ_per_mol": {"ωB97M-V": 22.2, "PBE0-D3(BJ)": 31.7, "r²SCAN-D4": 21.0, "LC-ωPBE-D3(BJ)": 34.0, "CCSD(T)": 23.8, "ωB97M-V in C-PCM": 24.4}, "energy_without_thermal_terms_by_ωB97M-V_kJ_per_mol": -29.0, "centre": "Si2", "centre's_charge": 1.77, "centre's_neighbours": [{"atoms": "Si2–N5", "group": "NH(Si), which leaves", "length_ang": 1.738, "bond_order": 0.73, "charge": -1.19, "hydrogen_bonds_accepted": 0}, {"atoms": "Si2–N1", "group": "NH₂", "length_ang": 1.733, "bond_order": 0.78, "charge": -1.06, "hydrogen_bonds_accepted": 0, "angle_from_the_leaving_atom": 118}, {"atoms": "Si2–N3", "group": "NH₂", "length_ang": 1.771, "bond_order": 0.71, "charge": -1.07, "hydrogen_bonds_accepted": 0, "angle_from_the_leaving_atom": 99}, {"atoms": "Si2–O4", "group": "OH", "length_ang": 1.689, "bond_order": 0.68, "charge": -0.94, "hydrogen_bonds_accepted": 0, "angle_from_the_leaving_atom": 118}, {"atoms": "Si2–F7", "group": "F", "length_ang": 2.139, "bond_order": 0.22, "charge": -0.67, "hydrogen_bonds_accepted": 1, "angle_from_the_leaving_atom": 79}]}, {"point": "intermediate 1", "what": "an adduct", "molecules": "Si₂H₉N₃OF⁻ + H₂O", "free_energy_at_25_C_kJ_per_mol": {"ωB97M-V": 6.4, "PBE0-D3(BJ)": 11.0, "r²SCAN-D4": 1.5, "LC-ωPBE-D3(BJ)": 16.1, "CCSD(T)": 4.2, "ωB97M-V in C-PCM": 9.2}, "energy_without_thermal_terms_by_ωB97M-V_kJ_per_mol": -54.2, "centre": "Si2", "centre's_charge": 1.78, "centre's_neighbours": [{"atoms": "Si2–N5", "group": "NH(Si), which leaves", "length_ang": 1.754, "bond_order": 0.72, "charge": -1.18, "hydrogen_bonds_accepted": 0}, {"atoms": "Si2–N1", "group": "NH₂", "length_ang": 1.771, "bond_order": 0.71, "charge": -1.02, "hydrogen_bonds_accepted": 1, "angle_from_the_leaving_atom": 122}, {"atoms": "Si2–N3", "group": "NH₂", "length_ang": 1.77, "bond_order": 0.71, "charge": -1.02, "hydrogen_bonds_accepted": 1, "angle_from_the_leaving_atom": 122}, {"atoms": "Si2–O4", "group": "OH", "length_ang": 1.772, "bond_order": 0.56, "charge": -0.98, "hydrogen_bonds_accepted": 0, "angle_from_the_leaving_atom": 91}, {"atoms": "Si2–F7", "group": "F", "length_ang": 1.795, "bond_order": 0.41, "charge": -0.67, "hydrogen_bonds_accepted": 0, "angle_from_the_leaving_atom": 87}]}, {"point": "saddle 2", "what": "Between the two ends of its descents, H9 moves from O8 to N5.", "unstable_mode_per_cm": "791i", "that_mode_mostly_changes": ["O8–H9", "N5–H9"], "free_energy_at_25_C_kJ_per_mol": {"ωB97M-V": 45.9, "PBE0-D3(BJ)": 43.4, "r²SCAN-D4": 31.4, "LC-ωPBE-D3(BJ)": 50.4, "CCSD(T)": 44.7, "ωB97M-V in C-PCM": 52.9}, "energy_without_thermal_terms_by_ωB97M-V_kJ_per_mol": -1.6, "centre": "Si2", "centre's_charge": 1.79, "centre's_neighbours": [{"atoms": "Si2–N5", "group": "NH₂(Si), which leaves", "length_ang": 1.993, "bond_order": 0.43, "charge": -1.04, "hydrogen_bonds_accepted": 0}, {"atoms": "Si2–N1", "group": "NH₂", "length_ang": 1.732, "bond_order": 0.79, "charge": -1.05, "hydrogen_bonds_accepted": 0, "angle_from_the_leaving_atom": 89}, {"atoms": "Si2–N3", "group": "NH₂", "length_ang": 1.744, "bond_order": 0.75, "charge": -1.05, "hydrogen_bonds_accepted": 0, "angle_from_the_leaving_atom": 89}, {"atoms": "Si2–O4", "group": "OH", "length_ang": 1.692, "bond_order": 0.68, "charge": -0.97, "hydrogen_bonds_accepted": 0, "angle_from_the_leaving_atom": 90}, {"atoms": "Si2–F7", "group": "F", "length_ang": 1.737, "bond_order": 0.46, "charge": -0.68, "hydrogen_bonds_accepted": 0, "angle_from_the_leaving_atom": 179}], "other_changing_bonds": [{"atoms": "N5–H9", "length_ang": 1.21, "bond_order": 0.52}, {"atoms": "O8–H9", "length_ang": 1.32, "bond_order": 0.34}]}, {"point": "intermediate 2", "what": "an adduct", "molecules": "Si₂H₁₀N₃OF + OH⁻", "free_energy_at_25_C_kJ_per_mol": {"ωB97M-V": 45.5, "PBE0-D3(BJ)": 47.3, "r²SCAN-D4": 36.8, "LC-ωPBE-D3(BJ)": 52.5, "CCSD(T)": 45.1, "ωB97M-V in C-PCM": 57.0}, "energy_without_thermal_terms_by_ωB97M-V_kJ_per_mol": -8.1, "centre": "Si2", "centre's_charge": 1.8, "centre's_neighbours": [{"atoms": "Si2–N5", "group": "NH₂(Si), which leaves", "length_ang": 2.119, "bond_order": 0.34, "charge": -0.98, "hydrogen_bonds_accepted": 0}, {"atoms": "Si2–N1", "group": "NH₂", "length_ang": 1.728, "bond_order": 0.79, "charge": -1.05, "hydrogen_bonds_accepted": 0, "angle_from_the_leaving_atom": 87}, {"atoms": "Si2–N3", "group": "NH₂", "length_ang": 1.74, "bond_order": 0.76, "charge": -1.05, "hydrogen_bonds_accepted": 0, "angle_from_the_leaving_atom": 87}, {"atoms": "Si2–O4", "group": "OH", "length_ang": 1.666, "bond_order": 0.73, "charge": -0.99, "hydrogen_bonds_accepted": 0, "angle_from_the_leaving_atom": 88}, {"atoms": "Si2–F7", "group": "F", "length_ang": 1.714, "bond_order": 0.49, "charge": -0.66, "hydrogen_bonds_accepted": 0, "angle_from_the_leaving_atom": 177}]}, {"point": "saddle 3", "what": "Between the two ends of its descents, Si2–N5 breaks and H13 moves from O4 to O8.", "unstable_mode_per_cm": "140i", "that_mode_mostly_changes": ["Si2–N5"], "free_energy_at_25_C_kJ_per_mol": {"ωB97M-V": 43.8, "PBE0-D3(BJ)": 46.7, "r²SCAN-D4": 35.0, "LC-ωPBE-D3(BJ)": 53.4, "CCSD(T)": 45.2, "ωB97M-V in C-PCM": 54.5}, "energy_without_thermal_terms_by_ωB97M-V_kJ_per_mol": -5.6, "note": "By ωB97M-V, with the thermal terms, it lies under a neighbouring minimum, and so is no barrier from that side.", "centre": "Si2", "centre's_charge": 1.82, "centre's_neighbours": [{"atoms": "Si2–N5", "group": "NH₂(Si), which leaves", "length_ang": 2.377, "bond_order": 0.21, "charge": -0.99, "hydrogen_bonds_accepted": 0}, {"atoms": "Si2–N1", "group": "NH₂", "length_ang": 1.723, "bond_order": 0.79, "charge": -1.05, "hydrogen_bonds_accepted": 0, "angle_from_the_leaving_atom": 83}, {"atoms": "Si2–N3", "group": "NH₂", "length_ang": 1.731, "bond_order": 0.77, "charge": -1.05, "hydrogen_bonds_accepted": 0, "angle_from_the_leaving_atom": 84}, {"atoms": "Si2–O4", "group": "OH", "length_ang": 1.643, "bond_order": 0.78, "charge": -1.0, "hydrogen_bonds_accepted": 0, "angle_from_the_leaving_atom": 85}, {"atoms": "Si2–F7", "group": "F", "length_ang": 1.686, "bond_order": 0.52, "charge": -0.65, "hydrogen_bonds_accepted": 0, "angle_from_the_leaving_atom": 177}], "other_changing_bonds": [{"atoms": "O4–H13", "length_ang": 1.055, "bond_order": 0.61}, {"atoms": "O8–H13", "length_ang": 1.468, "bond_order": 0.25}]}, {"point": "the products' complex", "molecules": "SiH₄N₂OF⁻ + SiH₅N + H₂O", "free_energy_at_25_C_kJ_per_mol": {"ωB97M-V": -7.9, "PBE0-D3(BJ)": -9.6, "r²SCAN-D4": -16.7, "LC-ωPBE-D3(BJ)": 2.3, "CCSD(T)": -12.8, "ωB97M-V in C-PCM": 1.9}, "energy_without_thermal_terms_by_ωB97M-V_kJ_per_mol": -57.4, "centre": "Si2", "centre's_charge": 1.83, "centre's_neighbours": [{"atoms": "Si2–N5", "group": "NH₂(Si), which leaves", "length_ang": 3.898, "bond_order": 0, "charge": -1.03, "hydrogen_bonds_accepted": 1}, {"atoms": "Si2–N1", "group": "NH₂", "length_ang": 1.725, "bond_order": 0.76, "charge": -1.08, "hydrogen_bonds_accepted": 0}, {"atoms": "Si2–N3", "group": "NH₂", "length_ang": 1.737, "bond_order": 0.73, "charge": -1.06, "hydrogen_bonds_accepted": 1}, {"atoms": "Si2–O4", "group": "O", "length_ang": 1.576, "bond_order": 1.05, "charge": -1.17, "hydrogen_bonds_accepted": 1}, {"atoms": "Si2–F7", "group": "F", "length_ang": 1.658, "bond_order": 0.55, "charge": -0.62, "hydrogen_bonds_accepted": 0}]}], "barrier": {"at_25_C_kJ_per_mol": {"ωB97M-V": 47.4, "PBE0-D3(BJ)": 52.9, "r²SCAN-D4": 46.5, "LC-ωPBE-D3(BJ)": 53.4, "CCSD(T)": 47.3, "ωB97M-V in C-PCM": 57.2}, "range_over_the_methods_kJ_per_mol": 10.7, "that_range_as_percent_of_ωB97M-V's_barrier": 23, "by_ωB97M-V_it_runs": "from the reactants' complex to saddle 2", "its_parts_by_ωB97M-V_kJ_per_mol": {"energy_in_a_vacuum": 32.2, "the_continuum": 18.2, "zero_point_energy": -7.5, "thermal_enthalpy": -2.6, "minus_T_times_entropy": 7.1}, "the_same_rise_by_the_structures'_B3LYP-D4_kJ_per_mol": 71.5}, "rates": [{"celsius": 25, "barrier_by_ωB97M-V_kJ_per_mol": 47.4, "log10_of_the_rate_per_second_with_1_mol_per_L_of_etchant": {"ωB97M-V": 4.5, "PBE0-D3(BJ)": 3.5, "r²SCAN-D4": 4.7, "LC-ωPBE-D3(BJ)": 3.4, "CCSD(T)": 4.5, "ωB97M-V in C-PCM": 2.8}, "log10_of_the_dilute_rate_constant_from_the_separate_reactants_by_ωB97M-V_L_per_mol_s": 4.7}, {"celsius": 80, "barrier_by_ωB97M-V_kJ_per_mol": 54.7, "log10_of_the_rate_per_second_with_1_mol_per_L_of_etchant": {"ωB97M-V": 4.8, "PBE0-D3(BJ)": 4.7, "r²SCAN-D4": 6.0, "LC-ωPBE-D3(BJ)": 3.7, "CCSD(T)": 4.9, "ωB97M-V in C-PCM": 3.2}}], "net_reaction": {"about": "That bond's reaction with the neutral reagent, between separate molecules in the continuum with no explicit water, each at 1 mol/L but for water, which is pure. Against eight measured equilibria, ωB97M-V's net reactions are 28 kJ/mol (109%) too favourable for the four in which HF replaces a borate's OH, and 6 (47%) off on average for the rest. Against the NBS tables (Wagman et al., J. Phys. Chem. Ref. Data 11, Suppl. 2, 1982), ωB97M-V in SMD hydrates a lone HF 14 kJ/mol (43%) too weakly, and a water 4 kJ/mol (16%) too strongly, which by itself makes the side with HF too high.", "smiles": "F + N[Si](N)(O)N[SiH3] >> N[SiH3] + N[Si](N)(O)F", "free_energy_at_25_C_kJ_per_mol": {"ωB97M-V": -82.7, "PBE0-D3(BJ)": -78.6, "r²SCAN-D4": -87.0, "LC-ωPBE-D3(BJ)": -78.6, "CCSD(T)": -80.7, "ωB97M-V in C-PCM": -83.0}, "energy_without_thermal_terms_by_ωB97M-V_kJ_per_mol": -74.8}, "starts_in_the_search": 11408, "series": ["Si–NHSiH₃, with NH₂ or OH on the centre, in which what changes is the number of OH groups on the centre", "Si(NH₂)₂(OH)–NHSiH₃ with each etchant"], "structures_ang": {"the separate cluster": ["N -0.468 0.579 2.081", "Si -0.015 0.574 0.437", "N 1.290 1.677 0.331", "O -1.118 1.071 -0.710", "N 0.180 -1.072 -0.034", "Si -0.251 -1.839 -1.521", "H -0.494 1.441 2.620", "H -1.112 -0.114 2.453", "H 1.650 1.953 -0.581", "H 2.042 1.643 1.017", "H -1.260 2.024 -0.802", "H 0.674 -1.667 0.631", "H -1.722 -1.955 -1.709", "H 0.326 -3.207 -1.509", "H 0.279 -1.109 -2.703"], "the reactants' complex": ["N -1.249 -0.146 1.580", "Si -0.143 -0.247 0.276", "N 1.390 0.068 1.025", "O -0.290 0.796 -0.981", "N -0.373 -1.775 -0.492", "Si -0.510 -2.118 -2.178", "F -0.110 3.249 -0.559", "O 1.151 2.882 1.698", "H -2.217 -0.431 1.450", "H -1.180 0.611 2.256", "H 1.627 -0.488 1.847", "H 2.202 0.104 0.409", "H -0.217 1.801 -0.813", "H -0.397 -2.589 0.122", "H -1.721 -1.515 -2.796", "H 0.659 -1.632 -2.959", "H -0.595 -3.593 -2.334", "H 0.669 3.111 0.856", "H 1.302 1.912 1.592"], "saddle 1": ["N -0.022 -1.798 0.219", "Si 0.292 -0.304 1.039", "N 1.597 -0.741 2.152", "O -0.804 0.159 2.238", "N 1.103 0.952 0.153", "Si 0.516 1.862 -1.180", "F -1.299 0.386 -0.213", "O -2.452 -0.716 -2.260", "H 0.286 -2.662 0.655", "H -0.856 -1.935 -0.342", "H 2.448 -1.100 1.719", "H 1.340 -1.385 2.901", "H -1.640 0.425 1.828", "H 2.051 1.160 0.460", "H 0.124 1.076 -2.379", "H 1.686 2.687 -1.624", "H -0.555 2.853 -0.895", "H -1.821 -0.629 -2.989", "H -1.994 -0.291 -1.484"], "intermediate 1": ["N -1.041 0.610 -1.338", "Si 0.092 -0.144 -0.206", "N 1.709 0.578 -0.168", "O 0.570 -1.393 -1.367", "N -0.413 -1.365 0.947", "Si -1.095 -1.095 2.496", "F -0.408 1.084 1.004", "O 1.029 2.300 -2.335", "H -1.781 1.181 -0.935", "H -1.434 0.004 -2.055", "H 2.487 -0.043 -0.382", "H 1.940 1.140 0.649", "H 0.930 -1.028 -2.187", "H -0.299 -2.335 0.662", "H -0.206 -0.382 3.455", "H -2.392 -0.363 2.488", "H -1.372 -2.434 3.095", "H 1.528 1.833 -1.618", "H 0.156 1.851 -2.203"], "saddle 2": ["N 2.279 -0.117 0.161", "Si 0.788 -0.970 -0.062", "N -0.333 -1.298 1.232", "O 0.361 -1.489 -1.614", "N -0.135 0.768 -0.383", "Si -0.608 1.808 0.950", "F 1.619 -2.464 0.244", "O -1.926 0.027 -1.992", "H -1.073 0.473 -1.089", "H 3.159 -0.614 0.260", "H -1.284 -0.938 1.205", "H -0.333 -2.235 1.627", "H -0.461 -1.049 -1.939", "H 2.413 0.870 -0.028", "H -0.825 3.189 0.442", "H 0.417 1.866 2.020", "H -1.884 1.313 1.518", "H -2.630 -0.438 -1.517", "H 0.456 1.298 -1.033"], "intermediate 2": ["N 2.259 -0.129 0.158", "Si 0.793 -1.018 -0.057", "N -0.327 -1.278 1.248", "O 0.301 -1.443 -1.591", "N -0.155 0.855 -0.349", "Si -0.583 1.875 1.033", "F 1.607 -2.497 0.236", "O -1.899 -0.197 -2.189", "H -0.991 0.591 -0.945", "H 3.145 -0.622 0.220", "H -1.276 -0.917 1.196", "H -0.345 -2.213 1.648", "H -0.574 -1.009 -1.888", "H 2.387 0.849 -0.077", "H -0.818 3.268 0.575", "H 0.514 1.877 2.024", "H -1.830 1.346 1.629", "H -2.661 -0.704 -1.874", "H 0.453 1.365 -0.998"], "saddle 3": ["N 2.259 -0.197 0.193", "Si 0.835 -1.135 -0.054", "N -0.320 -1.313 1.222", "O 0.319 -1.417 -1.588", "N -0.187 0.993 -0.338", "Si -0.599 1.976 1.051", "F 1.610 -2.606 0.225", "O -1.859 -0.318 -2.223", "H -0.995 0.689 -0.923", "H 3.156 -0.677 0.174", "H -1.235 -0.877 1.158", "H -0.417 -2.254 1.601", "H -0.604 -0.993 -1.870", "H 2.353 0.768 -0.103", "H -0.938 3.375 0.672", "H 0.545 2.020 1.991", "H -1.779 1.369 1.709", "H -2.597 -0.864 -1.916", "H 0.454 1.463 -0.982"], "the products' complex": ["N -0.950 1.491 -1.634", "Si -0.386 2.063 -0.107", "N -1.022 1.079 1.176", "O 1.174 2.252 0.012", "N 0.387 -1.646 0.814", "Si 0.102 -2.464 -0.682", "F -1.169 3.521 -0.011", "O 2.665 0.136 0.623", "H -0.543 0.630 -1.994", "H -1.954 1.489 -1.812", "H -0.744 1.319 2.128", "H -2.023 0.882 1.166", "H -0.163 -0.787 0.989", "H 0.403 -2.219 1.659", "H -1.274 -3.012 -0.861", "H 1.054 -3.599 -0.787", "H 0.343 -1.503 -1.787", "H 2.115 0.945 0.394", "H 1.987 -0.573 0.714"]}, "run_times": ["search by a learned potential (OrbMol-v2) plus a model of solvation, 2 runs (15 to 19 atoms): 139 to 963 s each on 16 vCPUs (AMD EPYC, Intel Xeon).", "convergence of saddles, with the descents to their ends, by B3LYP-D4 in C-PCM water, in PySCF, 3 runs (19 atoms): 323 to 423 s each on 8 vCPUs (Intel Xeon).", "relaxation of the lowest candidates by B3LYP-D4 in C-PCM water, in PySCF, 4 runs (19 atoms): 186 to 279 s each on 8 vCPUs (AMD EPYC).", "vibrations by B3LYP-D4 in C-PCM water, in PySCF, 8 runs (15 to 19 atoms): 123 to 383 s each on 16 vCPUs (AMD EPYC, Intel Xeon).", "relaxation of the lowest candidates by B3LYP-D4 in C-PCM water, in PySCF, 5 runs (2 to 15 atoms): 12 to 186 s each on 4 vCPUs (AMD EPYC).", "search by a learned potential (OrbMol-v2) plus a model of solvation, 4 runs (2 to 10 atoms): 11 to 41 s each on 4 vCPUs (AMD EPYC).", "vibrations by B3LYP-D4 in C-PCM water, in PySCF, 4 runs (2 to 10 atoms): 7 to 106 s each on 4 vCPUs (AMD EPYC).", "def2-TZVPD single points in PySCF, in four functionals in SMD water, and in ωB97M-V also in C-PCM and a vacuum, 12 runs (2 to 19 atoms): 11 to 403 s each on 4 vCPUs (AMD EPYC, Intel Xeon)."]}